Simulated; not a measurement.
{"formula": "Na2ZnSi2O6", "space_group": "Fdd2", "property": "infrared spectrum", "method": {"name": "r²SCAN, from the harmonic vibrations at Γ and the Born charges", "program": "dft", "known_error": "In our tests of r²SCAN on 200 measured infrared and Raman lines of 41 crystals, half of the frequencies were within 1.6% and nine in ten within 7%, soft ones worst, but no intensity was compared with a measurement."}, "notes": ["By symmetry, the optical modes are 16A2, seen in Raman spectra alone; and 15A1 + 16B1 + 16B2, seen in both Raman and infrared spectra.", "Only a few kinds of bond are examined in naming a mode's motion, so it may also stretch others.", "The lines are at their harmonic, transverse frequencies. Stability away from Γ wasn't calculated. Intensities are areas, averaged over directions and for a mole of the formula as it's written. A relative one has the largest as 100, and is null where symmetry forbids the line. Brackets give the direction of the field that is absorbed. Only the main shares of the kinetic energy are given.", "The remaining notes are on the crystal's structure and ground state.", "The gap in r²SCAN is typically 20 to 30% too narrow, by our tests."], "caution": "Some of these results are doubtful; see the notes after them.", "structure": {"cell": {"a": 7.11, "b": 21.394, "c": 7.393}, "sites": [["Na", "16b", 0.0178, 0.1726, 0], ["Zn", "8a", 0, 0, 0.0242], ["Si", "16b", 0.0357, 0.1668, 0.548], ["O", "16b", 0.0275, 0.2677, 0.1326], ["O", "16b", 0.0473, 0.4216, 0.6524], ["O", "16b", 0.0963, 0.1184, 0.7143]], "relaxed_in": "r²SCAN", "starting_structure": "a measured one from the Crystallography Open Database"}, "values": {"infrared_active_lines": 47, "strongest_line_cm-1": 899, "its_intensity_km_per_mol": 653, "total_intensity_km_per_mol": 6142, "highest_polar_longitudinal_frequency_cm-1": 1093, "lines": [{"frequency_cm-1": 79, "symmetry": "B1 (∥ a)", "relative_intensity": 0, "raman_active": true, "kinetic_energy": "O 65%, Na 27%"}, {"frequency_cm-1": 86, "symmetry": "A1 (∥ c)", "relative_intensity": 0, "raman_active": true, "kinetic_energy": "O 64%, Si 21%"}, {"frequency_cm-1": 91, "symmetry": "B2 (∥ b)", "relative_intensity": 0, "raman_active": true, "kinetic_energy": "Zn 43%, Na 33%, O 20%"}, {"frequency_cm-1": 102, "symmetry": "A2", "relative_intensity": null, "raman_active": true, "kinetic_energy": "Zn 53%, O 25%"}, {"frequency_cm-1": 112, "symmetry": "B1 (∥ a)", "relative_intensity": 2, "raman_active": true, "kinetic_energy": "O 53%, Si 30%"}, {"frequency_cm-1": 126, "symmetry": "A1 (∥ c)", "relative_intensity": 9, "raman_active": true, "kinetic_energy": "O 59%, Na 31%"}, {"frequency_cm-1": 141, "symmetry": "B1 (∥ a)", "relative_intensity": 0, "raman_active": true, "kinetic_energy": "Na 59%, O 26%"}, {"frequency_cm-1": 143, "symmetry": "A2", "relative_intensity": null, "raman_active": true, "kinetic_energy": "Na 89%"}, {"frequency_cm-1": 148, "symmetry": "B1 (∥ a)", "relative_intensity": 0, "raman_active": true, "kinetic_energy": "Zn 63%, O 27%"}, {"frequency_cm-1": 151, "symmetry": "B2 (∥ b)", "relative_intensity": 0, "raman_active": true, "kinetic_energy": "Na 70%, Zn 18%"}, {"frequency_cm-1": 152, "symmetry": "A1 (∥ c)", "relative_intensity": 3, "raman_active": true, "kinetic_energy": "Na 42%, Zn 36%, O 15%"}, {"frequency_cm-1": 164, "symmetry": "A2", "relative_intensity": null, "raman_active": true, "kinetic_energy": "O 45%, Si 30%"}, {"frequency_cm-1": 169, "symmetry": "A1 (∥ c)", "relative_intensity": 9, "raman_active": true, "kinetic_energy": "Na 71%, O 20%"}, {"frequency_cm-1": 189, "symmetry": "B1 (∥ a)", "relative_intensity": 5, "raman_active": true, "kinetic_energy": "Na 64%, O 18%, Zn 17%"}, {"frequency_cm-1": 190, "symmetry": "B2 (∥ b)", "relative_intensity": 1, "raman_active": true, "kinetic_energy": "O 42%, Zn 30%, Na 24%"}, {"frequency_cm-1": 202, "symmetry": "A2", "relative_intensity": null, "raman_active": true, "kinetic_energy": "Na 70%, O 21%"}, {"frequency_cm-1": 211, "symmetry": "B2 (∥ b)", "relative_intensity": 0, "raman_active": true, "kinetic_energy": "Na 58%, Zn 27%"}, {"frequency_cm-1": 219, "symmetry": "A2", "relative_intensity": null, "raman_active": true, "kinetic_energy": "Na 50%, O 32%"}, {"frequency_cm-1": 232, "symmetry": "A1 (∥ c)", "relative_intensity": 0, "raman_active": true, "kinetic_energy": "Na 77%, O 17%"}, {"frequency_cm-1": 235, "symmetry": "B2 (∥ b)", "relative_intensity": 3, "raman_active": true, "kinetic_energy": "O 62%, Na 18%"}, {"frequency_cm-1": 235, "symmetry": "B1 (∥ a)", "relative_intensity": 4, "raman_active": true, "kinetic_energy": "Na 68%, O 19%"}, {"frequency_cm-1": 240, "symmetry": "A2", "relative_intensity": null, "raman_active": true, "kinetic_energy": "O 68%, Na 27%"}, {"frequency_cm-1": 243, "symmetry": "B2 (∥ b)", "relative_intensity": 9, "raman_active": true, "kinetic_energy": "O 58%, Na 31%"}, {"frequency_cm-1": 251, "symmetry": "B1 (∥ a)", "relative_intensity": 19, "raman_active": true, "kinetic_energy": "O 52%, Na 36%"}, {"frequency_cm-1": 255, "symmetry": "A1 (∥ c)", "relative_intensity": 14, "raman_active": true, "kinetic_energy": "O 38%, Na 33%, Zn 18%"}, {"frequency_cm-1": 269, "symmetry": "B2 (∥ b)", "relative_intensity": 6, "raman_active": true, "kinetic_energy": "Na 46%, O 46%"}, {"frequency_cm-1": 273, "symmetry": "A2", "relative_intensity": null, "raman_active": true, "kinetic_energy": "O 66%, Na 28%"}, {"frequency_cm-1": 281, "symmetry": "A1 (∥ c)", "relative_intensity": 8, "raman_active": true, "kinetic_energy": "O 85%"}, {"frequency_cm-1": 287, "symmetry": "B1 (∥ a)", "relative_intensity": 3, "raman_active": true, "kinetic_energy": "O 69%, Zn 15%"}, {"frequency_cm-1": 337, "symmetry": "B2 (∥ b)", "relative_intensity": 19, "raman_active": true, "kinetic_energy": "O 51%, Zn 27%, Si 21%"}, {"frequency_cm-1": 343, "symmetry": "A2", "relative_intensity": null, "raman_active": true, "kinetic_energy": "O 63%, Si 26%"}, {"frequency_cm-1": 375, "symmetry": "A1 (∥ c)", "relative_intensity": 2, "raman_active": true, "kinetic_energy": "O 70%, Si 28%"}, {"frequency_cm-1": 383, "symmetry": "B1 (∥ a)", "relative_intensity": 3, "raman_active": true, "kinetic_energy": "O 52%, Si 26%, Zn 21%"}, {"frequency_cm-1": 404, "symmetry": "A1 (∥ c)", "relative_intensity": 20, "raman_active": true, "kinetic_energy": "O 82%"}, {"frequency_cm-1": 405, "symmetry": "B2 (∥ b)", "relative_intensity": 0, "raman_active": true, "kinetic_energy": "O 88%"}, {"frequency_cm-1": 405, "symmetry": "B1 (∥ a)", "relative_intensity": 15, "raman_active": true, "kinetic_energy": "O 76%"}, {"frequency_cm-1": 407, "symmetry": "A2", "relative_intensity": null, "raman_active": true, "kinetic_energy": "O 90%"}, {"frequency_cm-1": 437, "symmetry": "A1 (∥ c)", "relative_intensity": 36, "raman_active": true, "kinetic_energy": "O 69%, Si 31%"}, {"frequency_cm-1": 439, "symmetry": "B1 (∥ a)", "relative_intensity": 37, "raman_active": true, "kinetic_energy": "O 62%, Si 32%"}, {"frequency_cm-1": 455, "symmetry": "A2", "relative_intensity": null, "raman_active": true, "kinetic_energy": "O 94%"}, {"frequency_cm-1": 462, "symmetry": "B2 (∥ b)", "relative_intensity": 0, "raman_active": true, "kinetic_energy": "O 94%"}, {"frequency_cm-1": 485, "symmetry": "A2", "relative_intensity": null, "raman_active": true, "kinetic_energy": "O 75%, Si 22%"}, {"frequency_cm-1": 485, "symmetry": "B2 (∥ b)", "relative_intensity": 5, "raman_active": true, "kinetic_energy": "O 69%, Si 23%"}, {"frequency_cm-1": 534, "symmetry": "B2 (∥ b)", "relative_intensity": 57, "raman_active": true, "kinetic_energy": "O 70%, Si 26%"}, {"frequency_cm-1": 557, "symmetry": "A1 (∥ c)", "relative_intensity": 1, "raman_active": true, "kinetic_energy": "O 78%, Si 19%"}, {"frequency_cm-1": 567, "symmetry": "B1 (∥ a)", "relative_intensity": 1, "raman_active": true, "kinetic_energy": "O 78%, Si 16%"}, {"frequency_cm-1": 575, "symmetry": "A2", "relative_intensity": null, "raman_active": true, "kinetic_energy": "O 80%, Si 17%"}, {"frequency_cm-1": 646, "symmetry": "B1 (∥ a)", "relative_intensity": 23, "raman_active": true, "kinetic_energy": "O 64%, Si 34%"}, {"frequency_cm-1": 647, "symmetry": "A1 (∥ c)", "relative_intensity": 9, "raman_active": true, "kinetic_energy": "O 65%, Si 35%"}, {"frequency_cm-1": 696, "symmetry": "B2 (∥ b)", "relative_intensity": 4, "raman_active": true, "kinetic_energy": "Si 85%", "motion": "stretches Si–O"}, {"frequency_cm-1": 698, "symmetry": "A2", "relative_intensity": null, "raman_active": true, "kinetic_energy": "Si 84%, O 16%", "motion": "stretches Si–O"}, {"frequency_cm-1": 899, "symmetry": "B1 (∥ a)", "relative_intensity": 77, "raman_active": true, "kinetic_energy": "O 79%, Si 21%", "motion": "stretches Si–O"}, {"frequency_cm-1": 899, "symmetry": "A1 (∥ c)", "relative_intensity": 100, "raman_active": true, "kinetic_energy": "O 79%, Si 21%", "motion": "stretches Si–O"}, {"frequency_cm-1": 907, "symmetry": "B2 (∥ b)", "relative_intensity": 65, "raman_active": true, "kinetic_energy": "O 83%, Si 16%", "motion": "stretches Si–O"}, {"frequency_cm-1": 931, "symmetry": "A2", "relative_intensity": null, "raman_active": true, "kinetic_energy": "O 87%", "motion": "stretches Si–O"}, {"frequency_cm-1": 974, "symmetry": "B1 (∥ a)", "relative_intensity": 78, "raman_active": true, "kinetic_energy": "O 62%, Si 37%", "motion": "stretches Si–O"}, {"frequency_cm-1": 981, "symmetry": "A1 (∥ c)", "relative_intensity": 64, "raman_active": true, "kinetic_energy": "O 61%, Si 39%", "motion": "stretches Si–O"}, {"frequency_cm-1": 1000, "symmetry": "B2 (∥ b)", "relative_intensity": 88, "raman_active": true, "kinetic_energy": "O 58%, Si 42%", "motion": "stretches Si–O"}, {"frequency_cm-1": 1003, "symmetry": "A2", "relative_intensity": null, "raman_active": true, "kinetic_energy": "O 63%, Si 37%", "motion": "stretches Si–O"}, {"frequency_cm-1": 1014, "symmetry": "A1 (∥ c)", "relative_intensity": 45, "raman_active": true, "kinetic_energy": "O 61%, Si 39%", "motion": "stretches Si–O"}, {"frequency_cm-1": 1020, "symmetry": "B2 (∥ b)", "relative_intensity": 49, "raman_active": true, "kinetic_energy": "O 84%, Si 16%", "motion": "stretches Si–O"}, {"frequency_cm-1": 1040, "symmetry": "B1 (∥ a)", "relative_intensity": 44, "raman_active": true, "kinetic_energy": "O 60%, Si 40%", "motion": "stretches Si–O"}, {"frequency_cm-1": 1076, "symmetry": "A2", "relative_intensity": null, "raman_active": true, "kinetic_energy": "O 70%, Si 30%", "motion": "stretches Si–O"}]}, "ground_state": {"method": "r²SCAN", "program": "dft", "energy_above_hull_meV_per_atom": 0, "magnetic_order": "none"}, "notes_on_the_results": {"notes": ["The second strongest line, at 1000 cm⁻¹, is 88% as strong as the strongest, so a small error could make them change places.", "The Born charges, as means over directions and each element's atoms, are 1.08 for Na, 1.99 for Zn, 3.07 for Si and −1.71 for O. A line's dipole needn't follow from the mean Born charges, since their principal values run from −2.95 to −1.07 for O."]}, "run_times": {"this_property": ["r²SCAN DFPT Γ-point phonons, permittivity and Born charges with their ground state (22 atoms, 48 k-points, further k-points of its own for the field's response): 3.9 min on 4 vCPUs (Intel Xeon 6975P-C)."]}}